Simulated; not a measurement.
{"formula": "BaIn", "space_group": "Pmma", "property": "relaxed structure and formation energy", "method": {"name": "r²SCAN", "program": "dft", "known_error": "On alloys and other crystals with few anions or none in our tests, it missed measured formation enthalpies by 0.05 eV per atom and volumes by 1.5% on average. Its competing phases and elements may have used any of our builds. Put on one zero, their energies agreed within 0.13 meV per atom in nine of ten, but about one magnetic run in fifty ended in another state."}, "notes": ["A learned potential took the relaxation's first steps, and DFT finished it. No distortion of lower symmetry was looked for, except any that an order of spins or orbitals brings, so the crystal may be unstable against one.", "The hull is built from a list of measured and predicted phases of these elements, in the same method. Most of those were relaxed by a learned potential and then loosely by DFT, which in a few left the potential's cell as it was.", "The states at the Fermi level are averaged over about 0.1 eV.", "The formation energy is relative to bcc Ba and tetragonal In."], "structure": {"cell": {"a": 5.553, "b": 4.226, "c": 6.327}, "sites": [["Ba", "2e", 0.25, 0, 0.1967], ["In", "2f", 0.25, 0.5, 0.6571]], "relaxed_in": "r²SCAN", "before_relaxation": {"source": "a calculated one from the Alexandria database", "space_group": "Pmma", "cell": {"a": 5.715, "b": 4.22, "c": 6.298}, "sites": [["Ba", "2e", 0.25, 0, 0.2018], ["In", "2f", 0.25, 0.5, 0.6686]]}}, "values": {"formation_energy_eV_per_atom": -0.551, "energy_above_hull_meV_per_atom": 28, "cohesive_energy_eV_per_atom": 2.77, "band_gap_eV": 0.0, "states_at_fermi_level_per_eV_per_atom": 0.44, "unenhanced_sommerfeld_coefficient_mJ_per_K2_per_mol_of_atoms": 1.05, "density_g_per_cm3": 5.64, "volume_Å3_per_atom": 37.12, "magnetic_order": "none", "dimensions_of_bonding": 3, "is_polar": false, "nearest_neighbours_Å": {"In–In": 3.42, "Ba–In": 3.6}, "neighbours": {"Ba": "8 In (2 at 3.60, 4 at 3.61 and 2 at 4.02 Å) and 4 Ba (2 at 3.73 and 2 at 4.23 Å)", "In": "2 In at 3.42 Å and 8 Ba (2 at 3.60, 4 at 3.61 and 2 at 4.02 Å)"}, "lowest_mixture_of_other_formulas": [{"formula": "Ba3In2", "space_group": "P4_32_12", "share_of_atoms": 0.625, "formation_energy_eV_per_atom": -0.492, "structure_is_by_analogy": true}, {"formula": "BaIn2", "space_group": "Imma", "share_of_atoms": 0.375, "formation_energy_eV_per_atom": -0.655, "structure_is_from": "the Materials Project"}], "energy_above_that_mixture_meV_per_atom": 2}, "notes_on_the_results": {"notes": ["The crystal lies 28 meV per atom above another structure of this formula, one from the Materials Project in space group Cmcm. That structure has a formation energy of −0.579 eV per atom and 36.6 Å³ per atom, and is listed with 8 atoms in its primitive cell. On its own mesh of k-points, that structure's gap is zero in r²SCAN. The Materials Project or the COD lists a sample in that space group.", "No moments survive from a start with parallel spins."]}, "run_times": {"relaxation_and_ground_state": ["The learned potential PET-MAD, first guess at the structure, which DFT may not use (4 atoms): 10 s on 4 vCPUs (AMD EPYC).", "r²SCAN single point, 3 runs (4 atoms): from 11 s (72 k-points, spin-polarised) to 20 s (240 k-points, spin-polarised, light settings) on 4 vCPUs (Intel Xeon), summing to 43 s.", "r²SCAN relaxation (4 atoms, 240 k-points, 6 steps): 33 s on 4 vCPUs (Intel Xeon).", "r²SCAN relaxation (4 atoms, 1,440 k-points, 5 steps): 28 s on 16 vCPUs (Intel Xeon).", "r²SCAN single point with band energies (4 atoms, 300 k-points, bands at 270 k-points): 18 s on 4 vCPUs (Intel Xeon).", "Together these used 14 vCPU-minutes."]}}